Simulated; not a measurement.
{"subject": "A step of wet etching: the Si–Si bond of SiH₂(OH)–SiH₂PH₂, attacked in water by water, with 3 further water molecules", "context": "The cluster is a free molecule that stands for one site of phosphorus-doped silicon, with no lattice to hold it. The etchant is met in rinses and every aqueous bath. Clusters and etchants are crossed systematically, so this needn't be a workable etch, and one step's rate isn't a film's etch rate.", "cluster_smiles": "O[SiH2:1][SiH2:2]P", "etchant_smiles": "[OH2:3]", "numbered_atoms": "1 is the centre, 2 leaves it, and 3 or an atom like it attacks. Protons on N, O, S and halogens are free to move, so the names are of the starting forms.", "total_charge": 0, "method": {"search": "A learned potential (OrbMol-v2), with a correction for the solvent that we fitted to DFT, searched at random for the complexes, intermediates and saddles, with protons passing directly or by way of the other molecules. It kept only paths on which the named etchant breaks the named bond, though a water may bind the centre too, and which leave the cluster's other bonds whole. So an attack by another of the molecules, on another bond or on a capping group may be faster. Most of that search ran on a quicker network that we taught to copy the potential, which then refined the lowest. All structures are closed shells, so no path by way of radicals, or of the solid's own electrons and holes, was searched.", "structures_and_vibrations": "B3LYP-D4 in PySCF, in a C-PCM continuum of water with SMD's radii (but at least 2 Å for metals), then converged the lowest candidates, followed each saddle downhill to both its ends by relaxations in short steps, and gave the vibrations, by differences of its forces. Its basis is def2-SVP on H to F, and def2-TZVP on heavier atoms without the main groups' f functions, with diffuse functions on N, chalcogens and halogens. Every structure, vibration and energy here is from DFT or beyond. ", "energies": "Final energies are single points by PySCF, in the def2-TZVPD basis with density fitting, in SMD's continuum of water at 25 °C, with SMD18's radii for Br and I and at least 2 Å for each metal. Elements past Kr have def2's scalar-relativistic core potentials, and there is no other relativity, no spin–orbit coupling and no counterpoise correction. The second continuum is C-PCM, with 1.2 times the van der Waals radii (1.32 Å for H, and at least 2.4 Å for metals) and no surface tensions. The values in a vacuum are on the same structures. There most ions with two or more negative charges don't bind their last electrons, which only the basis holds in. CCSD(T) is a composite estimate of its basis limit in a vacuum, with ωB97M-V's solvation energy added: Hartree–Fock in quadruple zeta, MP2's correlation extrapolated from triple and quadruple zeta (both by PySCF), and Psi4's DLPNO-CCSD(T) less its local MP2 in triple zeta, with its normal cut-offs, but for a tight one on pairs and looser ones on triples. The bases are jun-cc-pV(n+d)Z for H, B to F and Al to Cl, cc-pwCVnZ for the d block, and aug-cc-pwCVnZ less its highest diffuse shell for the heavier p block, with core potentials from Cu on. The d block's outer cores and the heavier p block's d shells are correlated, and other cores are frozen. On 14 small reactions of ours, the local approximation was 0.014 eV (0.6% of their mean size) from canonical CCSD(T) on average, and at most 0.04 eV (3%), and bound every complex a little too weakly.", "charges_and_bond_orders": "Charges, Wiberg's bond orders (both in intrinsic atomic orbitals) and frontier levels are ωB97M-V's in SMD. Atoms are numbered by their lines in that point's own structure, and angles are in degrees.", "free_energies": "A free energy adds to each method's energy the zero-point and thermal terms of a rigid rotor and harmonic oscillator, with Grimme's free-rotor entropy for soft modes, at 1 mol/L. Each state is the lowest arrangement that was found for it, with no symmetry number or entropy of conformers, so values are for one bond. Changes of conformer and of hydrogen bonds, the moves of protons away from an intermediate's centre or within the reactants' and products' complexes, and a metal's uptake of water are all taken to be fast.", "barriers_and_rates": "The barrier is the largest rise in free energy along the path, from the separate reactants, their complex, or any intermediate that is reached before that rise's top. B3LYP-D4, with estimated thermal terms, judges which minima off the path are so reached. But where such a minimum seemed deep enough to raise the barrier, and its way in lay within about 30 kJ/mol of that top, ωB97M-V at 25 °C settles it for all methods. Every method's barrier is along the path that is lowest by ωB97M-V, which needn't be its own lowest. Rates are Eyring's, with no tunnelling or recrossing. The continuum is that of pure water at 25 °C at every temperature, which is a rough stand-in for a hot or concentrated bath, and its own entropy is counted in the energy. Bringing molecules together costs a gas's entropy here, so a barrier from the separate reactants probably grows too fast with temperature, by roughly 15 kJ/mol in 100 K, and these rates give no reliable activation energy."}, "known_errors": "These calculations missed their check against measurements, in every method. On 31 measured rates of molecules in water, ωB97M-V's barriers are 13 kJ/mol (17%) off on average, which is over a hundredfold in rate. It orders 49 of 53 clearly different pairs of molecules' rates rightly, but its differences are about as far off as the measured ones are large. Against 19 etch rates of Si, Ge and their compounds, each taken as one site's barrier, it's 27 kJ/mol (30%) off, and orders only 16 of 21 clear pairs rightly, so it doesn't predict selectivities. Its 22 activation energies are 30 kJ/mol (51%) too low on average. No molecule tested an oxidation, fluoride's attack on Si, or any bond of Si or Ge but Si–O, and nothing tested HfO₂, ZrO₂, a low-k film or any III–V compound but AlN. For Si–Si and Si–H bonds, ωB97M-V's barriers are 4 kJ/mol (5%) off on average against five etch rates of silicon, in baths with no oxidant. In our own tests, three new searches in place of the one, with an earlier and less thorough way of following them up, moved 102 barriers by 4 kJ/mol (6%) on average, 13 of them by over 10, and by at most 26. Converging and vibrating the structures again in a triple-zeta basis on every atom moved 21 smaller cases' barriers by 1.2 kJ/mol (1.4%) on average, and by at most 4. The forces leave out the grid's response. Adding it, on a finer grid, moved 34 structures' free energies by 0.3 kJ/mol on average (0.4% of a typical barrier), and by at most 3.", "separate_reactants": {"about": "The zero of every level is the cluster alone at 1 mol/L, and the etchant together with its waters at 13.8 mol/L, which is pure water's 55.3 shared among such clusters, each in the continuum.", "cluster": {"centre": "Si2", "centre's_charge": 0.87, "centre's_neighbours": [{"atoms": "Si2–Si3", "group": "SiH₂(P), which leaves", "length_ang": 2.347, "bond_order": 0.95, "charge": 0.33}, {"atoms": "Si2–O1", "group": "OH", "length_ang": 1.67, "bond_order": 0.74, "charge": -0.91, "hydrogen_bonds_accepted": 0, "angle_from_the_leaving_atom": 110}, {"atoms": "Si2–H6", "group": "H", "length_ang": 1.484, "bond_order": 0.93, "charge": -0.15, "angle_from_the_leaving_atom": 114}, {"atoms": "Si2–H7", "group": "H", "length_ang": 1.489, "bond_order": 0.9, "charge": -0.18, "angle_from_the_leaving_atom": 109}], "highest_filled_eV": -9.027, "lowest_empty_eV": 0.792}, "etchant_with_its_waters": {"molecules": "4 H₂O", "highest_filled_eV": -11.552}}, "mechanism": "direct: no adduct of the new group was found to lie on the path", "lowest_path_found": [{"point": "the reactants' complex", "molecules": "Si₂H₇PO + 4 H₂O", "free_energy_at_25_C_kJ_per_mol": {"ωB97M-V": 18.3, "PBE0-D3(BJ)": 10.9, "r²SCAN-D4": 13.4, "LC-ωPBE-D3(BJ)": 15.9, "CCSD(T)": 19.3, "ωB97M-V in C-PCM": 15.2}, "energy_without_thermal_terms_by_ωB97M-V_kJ_per_mol": -26.4, "centre": "Si2", "centre's_charge": 0.87, "centre's_neighbours": [{"atoms": "Si2–Si3", "group": "SiH₂(P), which leaves", "length_ang": 2.354, "bond_order": 0.95, "charge": 0.33}, {"atoms": "Si2–O1", "group": "OH", "length_ang": 1.661, "bond_order": 0.75, "charge": -0.9, "hydrogen_bonds_accepted": 1, "angle_from_the_leaving_atom": 112}, {"atoms": "Si2–H10", "group": "H", "length_ang": 1.484, "bond_order": 0.93, "charge": -0.15, "angle_from_the_leaving_atom": 111}, {"atoms": "Si2–H11", "group": "H", "length_ang": 1.49, "bond_order": 0.91, "charge": -0.17, "angle_from_the_leaving_atom": 109}]}, {"point": "saddle 1", "what": "Between the two ends of its descents, Si2–O5 forms, Si2–Si3 breaks and H17 moves from O5 to O7.", "unstable_mode_per_cm": "74i", "that_mode_mostly_changes": ["Si2–Si3"], "free_energy_at_25_C_kJ_per_mol": {"ωB97M-V": 101.2, "PBE0-D3(BJ)": 102.6, "r²SCAN-D4": 100.3, "LC-ωPBE-D3(BJ)": 118.5, "CCSD(T)": 114.8, "ωB97M-V in C-PCM": 112.0}, "energy_without_thermal_terms_by_ωB97M-V_kJ_per_mol": 54.4, "centre": "Si2", "centre's_charge": 1.3, "centre's_neighbours": [{"atoms": "Si2–Si3", "group": "SiH₂(P), which leaves", "length_ang": 3.212, "bond_order": 0.22, "charge": -0.19}, {"atoms": "Si2–O1", "group": "OH", "length_ang": 1.672, "bond_order": 0.69, "charge": -0.89, "hydrogen_bonds_accepted": 1, "angle_from_the_leaving_atom": 80}, {"atoms": "Si2–O5", "group": "OH", "length_ang": 1.693, "bond_order": 0.67, "charge": -0.86, "hydrogen_bonds_accepted": 1, "angle_from_the_leaving_atom": 164}, {"atoms": "Si2–H10", "group": "H", "length_ang": 1.472, "bond_order": 0.86, "charge": -0.19, "angle_from_the_leaving_atom": 66}, {"atoms": "Si2–H11", "group": "H", "length_ang": 1.474, "bond_order": 0.88, "charge": -0.19, "angle_from_the_leaving_atom": 87}]}, {"point": "intermediate 1", "what": "an intermediate with the bond broken and a new group on the centre", "molecules": "SiH₄O₂ + SiH₄P⁻ + H₃O⁺ + 2 H₂O", "free_energy_at_25_C_kJ_per_mol": {"ωB97M-V": 80.3, "PBE0-D3(BJ)": 74.0, "r²SCAN-D4": 69.0, "LC-ωPBE-D3(BJ)": 92.5, "CCSD(T)": 91.7, "ωB97M-V in C-PCM": 85.1}, "energy_without_thermal_terms_by_ωB97M-V_kJ_per_mol": 30.9, "centre": "Si2", "centre's_charge": 1.37, "centre's_neighbours": [{"atoms": "Si2–Si3", "group": "SiH₂(P), which leaves", "length_ang": 4.181, "bond_order": 0, "charge": -0.17}, {"atoms": "Si2–O1", "group": "OH", "length_ang": 1.646, "bond_order": 0.77, "charge": -0.9, "hydrogen_bonds_accepted": 1, "angle_from_the_leaving_atom": 44}, {"atoms": "Si2–O5", "group": "OH", "length_ang": 1.664, "bond_order": 0.72, "charge": -0.88, "hydrogen_bonds_accepted": 1, "angle_from_the_leaving_atom": 87}, {"atoms": "Si2–H10", "group": "H", "length_ang": 1.473, "bond_order": 0.9, "charge": -0.18, "angle_from_the_leaving_atom": 151}, {"atoms": "Si2–H11", "group": "H", "length_ang": 1.48, "bond_order": 0.88, "charge": -0.2, "angle_from_the_leaving_atom": 87}]}, {"point": "saddle 2", "what": "Between the two ends of its descents, H17 moves from O5 to Si3.", "unstable_mode_per_cm": "967i", "that_mode_mostly_changes": ["O5–H17", "Si3–H17"], "free_energy_at_25_C_kJ_per_mol": {"ωB97M-V": 83.6, "PBE0-D3(BJ)": 74.2, "r²SCAN-D4": 63.0, "LC-ωPBE-D3(BJ)": 92.6, "CCSD(T)": 95.0, "ωB97M-V in C-PCM": 87.3}, "energy_without_thermal_terms_by_ωB97M-V_kJ_per_mol": 45.5, "centre": "Si2", "centre's_charge": 1.37, "centre's_neighbours": [{"atoms": "Si2–Si3", "group": "SiH₂(P), which leaves", "length_ang": 3.98, "bond_order": 0, "charge": 0.03}, {"atoms": "Si2–O1", "group": "OH", "length_ang": 1.684, "bond_order": 0.66, "charge": -0.88, "hydrogen_bonds_accepted": 1, "angle_from_the_leaving_atom": 97}, {"atoms": "Si2–O5", "group": "OH", "length_ang": 1.62, "bond_order": 0.86, "charge": -0.97, "hydrogen_bonds_accepted": 1, "angle_from_the_leaving_atom": 45}, {"atoms": "Si2–H10", "group": "H", "length_ang": 1.483, "bond_order": 0.88, "charge": -0.2, "angle_from_the_leaving_atom": 152}, {"atoms": "Si2–H11", "group": "H", "length_ang": 1.484, "bond_order": 0.86, "charge": -0.22, "angle_from_the_leaving_atom": 74}], "other_changing_bonds": [{"atoms": "Si3–H17", "length_ang": 1.869, "bond_order": 0.5}, {"atoms": "O5–H17", "length_ang": 1.202, "bond_order": 0.42}]}, {"point": "the products' complex", "molecules": "SiH₄O₂ + SiH₅P + 3 H₂O", "free_energy_at_25_C_kJ_per_mol": {"ωB97M-V": -89.6, "PBE0-D3(BJ)": -69.3, "r²SCAN-D4": -82.7, "LC-ωPBE-D3(BJ)": -78.1, "CCSD(T)": -82.2, "ωB97M-V in C-PCM": -86.1}, "energy_without_thermal_terms_by_ωB97M-V_kJ_per_mol": -129.1, "centre": "Si2", "centre's_charge": 1.37, "centre's_neighbours": [{"atoms": "Si2–Si3", "group": "SiH₃(P), which leaves", "length_ang": 4.239, "bond_order": 0, "charge": 0.56}, {"atoms": "Si2–O1", "group": "OH", "length_ang": 1.652, "bond_order": 0.75, "charge": -0.91, "hydrogen_bonds_accepted": 1}, {"atoms": "Si2–O7", "group": "OH", "length_ang": 1.64, "bond_order": 0.78, "charge": -0.93, "hydrogen_bonds_accepted": 0}, {"atoms": "Si2–H10", "group": "H", "length_ang": 1.479, "bond_order": 0.89, "charge": -0.2}, {"atoms": "Si2–H11", "group": "H", "length_ang": 1.482, "bond_order": 0.87, "charge": -0.21}], "imaginary_modes_counted_as_real_per_cm": ["19i"]}], "barrier": {"at_25_C_kJ_per_mol": {"ωB97M-V": 101.2, "PBE0-D3(BJ)": 102.6, "r²SCAN-D4": 100.3, "LC-ωPBE-D3(BJ)": 118.5, "CCSD(T)": 114.8, "ωB97M-V in C-PCM": 112.0}, "range_over_the_methods_kJ_per_mol": 18.2, "that_range_as_percent_of_ωB97M-V's_barrier": 18, "by_ωB97M-V_it_runs": "from the separate reactants to saddle 1", "its_parts_by_ωB97M-V_kJ_per_mol": {"energy_in_a_vacuum": 121.7, "the_continuum": -67.3, "zero_point_energy": 4.4, "thermal_enthalpy": -1.0, "minus_T_times_entropy": 43.4}, "the_same_rise_by_the_structures'_B3LYP-D4_kJ_per_mol": 114.9}, "rates": [{"celsius": 25, "barrier_by_ωB97M-V_kJ_per_mol": 101.2, "log10_of_the_rate_per_second_in_pure_water": {"ωB97M-V": -4.9, "PBE0-D3(BJ)": -5.2, "r²SCAN-D4": -4.8, "LC-ωPBE-D3(BJ)": -8.0, "CCSD(T)": -7.3, "ωB97M-V in C-PCM": -6.8}}, {"celsius": 80, "barrier_by_ωB97M-V_kJ_per_mol": 110.0, "log10_of_the_rate_per_second_in_pure_water": {"ωB97M-V": -3.4, "PBE0-D3(BJ)": -3.6, "r²SCAN-D4": -3.3, "LC-ωPBE-D3(BJ)": -6.0, "CCSD(T)": -5.4, "ωB97M-V in C-PCM": -5.0}}, {"celsius": 160, "barrier_by_ωB97M-V_kJ_per_mol": 123.1, "log10_of_the_rate_per_second_in_pure_water": {"ωB97M-V": -1.9, "PBE0-D3(BJ)": -2.1, "r²SCAN-D4": -1.8, "LC-ωPBE-D3(BJ)": -4.0, "CCSD(T)": -3.5, "ωB97M-V in C-PCM": -3.2}}], "another_path": {"mechanism": "associative: the centre takes a new group, and the bond breaks afterwards", "points": ["the reactants' complex", {"point": "saddle 3", "what": "Between the two ends of its descents, Si2–O7 forms, H16 moves from O5 to O8 and H19 moves from O7 to O5.", "unstable_mode_per_cm": "722i", "that_mode_mostly_changes": ["O8–H16", "O5–H16"], "free_energy_at_25_C_kJ_per_mol": {"ωB97M-V": 94.1, "PBE0-D3(BJ)": 80.2, "r²SCAN-D4": 74.7, "LC-ωPBE-D3(BJ)": 89.1, "CCSD(T)": 105.2, "ωB97M-V in C-PCM": 95.7}, "energy_without_thermal_terms_by_ωB97M-V_kJ_per_mol": 46.1, "note": "By ωB97M-V, with the thermal terms, it lies under a neighbouring minimum, and so is no barrier from that side.", "centre": "Si2", "centre's_charge": 0.94, "centre's_neighbours": [{"atoms": "Si2–Si3", "group": "SiH₂(P), which leaves", "length_ang": 2.363, "bond_order": 0.9, "charge": 0.28}, {"atoms": "Si2–O1", "group": "OH", "length_ang": 1.73, "bond_order": 0.63, "charge": -0.87, "hydrogen_bonds_accepted": 1, "angle_from_the_leaving_atom": 119}, {"atoms": "Si2–O7", "group": "OH", "length_ang": 1.848, "bond_order": 0.42, "charge": -0.88, "hydrogen_bonds_accepted": 1, "angle_from_the_leaving_atom": 95}, {"atoms": "Si2–H10", "group": "H", "length_ang": 1.563, "bond_order": 0.77, "charge": -0.29, "angle_from_the_leaving_atom": 89}, {"atoms": "Si2–H11", "group": "H", "length_ang": 1.503, "bond_order": 0.86, "charge": -0.21, "angle_from_the_leaving_atom": 116}], "other_changing_bonds": [{"atoms": "O5–H16", "length_ang": 1.196, "bond_order": 0.43}, {"atoms": "O5–H19", "length_ang": 1.061, "bond_order": 0.59}, {"atoms": "O7–H19", "length_ang": 1.439, "bond_order": 0.25}, {"atoms": "O8–H16", "length_ang": 1.224, "bond_order": 0.41}]}, {"point": "intermediate 2", "what": "an adduct", "molecules": "Si₂H₈PO₂⁻ + H₃O⁺ + 2 H₂O", "free_energy_at_25_C_kJ_per_mol": {"ωB97M-V": 96.8, "PBE0-D3(BJ)": 85.6, "r²SCAN-D4": 81.7, "LC-ωPBE-D3(BJ)": 94.3, "CCSD(T)": 105.5, "ωB97M-V in C-PCM": 99.4}, "energy_without_thermal_terms_by_ωB97M-V_kJ_per_mol": 40.3, "centre": "Si2", "centre's_charge": 0.95, "centre's_neighbours": [{"atoms": "Si2–Si3", "group": "SiH₂(P), which leaves", "length_ang": 2.363, "bond_order": 0.9, "charge": 0.28}, {"atoms": "Si2–O1", "group": "OH", "length_ang": 1.745, "bond_order": 0.6, "charge": -0.85, "hydrogen_bonds_accepted": 1, "angle_from_the_leaving_atom": 118}, {"atoms": "Si2–O7", "group": "OH", "length_ang": 1.813, "bond_order": 0.46, "charge": -0.92, "hydrogen_bonds_accepted": 1, "angle_from_the_leaving_atom": 96}, {"atoms": "Si2–H10", "group": "H", "length_ang": 1.506, "bond_order": 0.86, "charge": -0.21, "angle_from_the_leaving_atom": 116}, {"atoms": "Si2–H11", "group": "H", "length_ang": 1.565, "bond_order": 0.77, "charge": -0.3, "angle_from_the_leaving_atom": 88}]}, {"point": "saddle 4", "what": "Between the two ends of its descents, Si2–Si3 breaks.", "unstable_mode_per_cm": "100i", "that_mode_mostly_changes": ["Si2–Si3"], "free_energy_at_25_C_kJ_per_mol": {"ωB97M-V": 101.2, "PBE0-D3(BJ)": 99.4, "r²SCAN-D4": 97.4, "LC-ωPBE-D3(BJ)": 117.3, "CCSD(T)": 113.3, "ωB97M-V in C-PCM": 111.1}, "energy_without_thermal_terms_by_ωB97M-V_kJ_per_mol": 54.0, "centre": "Si2", "centre's_charge": 1.28, "centre's_neighbours": [{"atoms": "Si2–Si3", "group": "SiH₂(P), which leaves", "length_ang": 3.075, "bond_order": 0.31, "charge": -0.14}, {"atoms": "Si2–O1", "group": "OH", "length_ang": 1.697, "bond_order": 0.64, "charge": -0.89, "hydrogen_bonds_accepted": 1, "angle_from_the_leaving_atom": 172}, {"atoms": "Si2–O8", "group": "OH", "length_ang": 1.683, "bond_order": 0.68, "charge": -0.86, "hydrogen_bonds_accepted": 1, "angle_from_the_leaving_atom": 82}, {"atoms": "Si2–H10", "group": "H", "length_ang": 1.475, "bond_order": 0.87, "charge": -0.19, "angle_from_the_leaving_atom": 83}, {"atoms": "Si2–H11", "group": "H", "length_ang": 1.477, "bond_order": 0.85, "charge": -0.21, "angle_from_the_leaving_atom": 70}]}, "intermediate 1", "saddle 2", "the products' complex"], "barrier_at_25_C_kJ_per_mol": {"ωB97M-V": 101.2, "PBE0-D3(BJ)": 99.4, "r²SCAN-D4": 97.4, "LC-ωPBE-D3(BJ)": 117.3, "CCSD(T)": 113.3, "ωB97M-V in C-PCM": 111.1}}, "net_reaction": {"about": "That bond's reaction with the neutral reagent, between separate molecules in the continuum with no explicit water, each at 1 mol/L but for water, which is pure. Against eight measured equilibria, ωB97M-V's net reactions are 28 kJ/mol (109%) too favourable for the four in which HF replaces a borate's OH, and 6 (47%) off on average for the rest.", "smiles": "O + O[SiH2][SiH2]P >> O[SiH2]O + [SiH3]P", "free_energy_at_25_C_kJ_per_mol": {"ωB97M-V": -115.6, "PBE0-D3(BJ)": -93.3, "r²SCAN-D4": -107.5, "LC-ωPBE-D3(BJ)": -100.6, "CCSD(T)": -110.3, "ωB97M-V in C-PCM": -120.8}, "energy_without_thermal_terms_by_ωB97M-V_kJ_per_mol": -99.0}, "other_saddles_or_held_points": {"about": "These are the structures' own B3LYP-D4 energies, with no thermal terms, above the reactants' complex. None is on the paths above.", "list": [{"between": ["the reactants' complex", "the products' complex"], "is_a_saddle": true, "energy_kJ_per_mol": 120.2, "changing_bonds_ang": ["Si–Si 3.03", "Si–H 2.66"]}]}, "starts_in_the_search": 9029, "series": ["SiH₂(OH) bound to a substituted Si, in which what changes is the group that leaves", "SiH₂(OH)–SiH₂PH₂ with each etchant"], "structures_ang": {"the separate cluster": ["O 2.078 0.296 0.487", "Si 1.062 -0.996 0.191", "Si -0.855 -0.260 -0.948", "P -1.782 1.517 0.136", "H 1.685 1.099 0.863", "H 1.890 -1.956 -0.581", "H 0.650 -1.643 1.468", "H -1.884 -1.332 -1.028", "H -0.531 0.183 -2.331", "H -1.768 0.896 1.415", "H -0.546 2.196 0.326"], "the reactants' complex": ["O 0.580 0.348 1.822", "Si 1.948 -0.448 1.318", "Si 2.089 -0.532 -1.030", "P 0.467 -1.909 -1.835", "O -2.511 -0.604 -0.667", "O -1.904 -0.805 2.006", "O -0.018 2.641 0.656", "O -1.812 1.964 -1.255", "H 0.370 1.231 1.392", "H 1.863 -1.816 1.886", "H 3.169 0.209 1.864", "H 3.451 -0.970 -1.444", "H 1.840 0.817 -1.604", "H 0.993 -2.042 -3.148", "H 1.038 -3.108 -1.334", "H -0.987 -0.439 2.000", "H -2.329 -0.716 0.300", "H 0.753 3.015 0.203", "H -1.809 -1.719 2.312", "H -0.669 2.427 -0.065", "H -1.791 -1.098 -1.103", "H -2.612 2.510 -1.230", "H -2.117 1.042 -1.044"], "saddle 1": ["O -0.059 1.157 -1.454", "Si 0.447 -0.414 -1.722", "Si -2.730 -0.857 -1.557", "P -3.054 -0.711 0.770", "O 2.098 -0.295 -1.365", "O 1.203 -1.305 2.469", "O 2.476 0.465 1.109", "O 0.922 2.455 0.772", "H -1.027 1.210 -1.576", "H 0.032 -1.404 -0.715", "H 0.348 -0.834 -3.131", "H -2.763 -2.383 -1.615", "H -4.200 -0.642 -1.913", "H -3.114 0.711 0.842", "H -1.678 -0.755 1.144", "H 2.667 0.200 -1.977", "H 2.448 0.119 0.156", "H 1.139 -1.104 3.417", "H 0.283 -1.328 2.155", "H 0.231 2.548 1.446", "H 1.986 -0.230 1.684", "H 1.878 1.310 1.084", "H 0.468 2.086 -0.025"], "intermediate 1": ["O -0.561 1.872 -0.389", "Si 0.736 1.880 -1.403", "Si -2.729 -0.426 -0.998", "P -1.204 -2.100 -0.484", "O 1.580 0.446 -1.389", "O 0.523 -1.137 1.987", "O 2.743 -0.713 0.812", "O -0.474 1.184 2.247", "H -1.345 1.268 -0.660", "H 1.682 2.884 -0.887", "H 0.295 2.146 -2.790", "H -3.470 -1.035 -2.176", "H -3.722 -0.793 0.092", "H -0.361 -2.043 -1.624", "H -1.784 -3.361 -0.785", "H 1.209 -0.315 -1.865", "H 3.312 -0.082 1.280", "H 1.454 -0.982 1.558", "H -0.042 -1.573 1.265", "H 0.098 1.786 2.749", "H 2.427 -0.240 0.004", "H -0.479 1.529 1.318", "H 0.116 -0.192 2.139"], "saddle 2": ["O 0.764 1.089 1.708", "Si 0.379 -0.377 2.440", "Si -1.969 -1.738 -0.471", "P -2.390 0.472 -0.981", "O 0.514 -1.536 1.315", "O 1.949 1.193 -0.621", "O 0.236 1.878 -2.390", "O 2.239 -1.324 -0.721", "H 0.790 1.895 2.248", "H 1.327 -0.594 3.559", "H -1.008 -0.271 2.957", "H -1.868 -2.298 -1.869", "H -3.302 -2.296 -0.029", "H -3.749 0.494 -1.393", "H -2.629 0.954 0.332", "H 1.267 1.487 -1.336", "H -0.463 -1.703 0.635", "H 1.490 1.244 0.278", "H 2.140 0.180 -0.748", "H -0.634 1.546 -2.053", "H 0.133 2.842 -2.454", "H 3.126 -1.631 -0.478", "H 1.659 -1.505 0.072"], "the products' complex": ["O -0.426 -0.945 -1.609", "Si -1.808 -0.097 -1.292", "Si 0.660 2.570 0.891", "P 1.646 0.703 1.724", "O 1.887 0.302 -2.158", "O 0.126 -2.873 0.328", "O -1.912 0.407 0.265", "O -1.427 -1.496 2.128", "H 0.424 -0.456 -1.785", "H -1.873 1.126 -2.121", "H -2.905 -1.039 -1.613", "H 0.386 2.509 -0.566", "H 1.593 3.697 1.154", "H 1.003 -0.206 0.849", "H 2.815 0.834 0.922", "H -0.238 -3.724 0.041", "H -1.768 -0.257 0.991", "H 2.414 0.361 -1.344", "H -0.026 -2.260 -0.428", "H -0.602 2.833 1.623", "H 1.722 1.227 -2.402", "H -0.854 -1.149 2.829", "H -0.839 -2.067 1.574"], "saddle 3": ["O 0.293 -1.354 -1.431", "Si 0.943 -1.833 0.099", "Si 1.309 -0.192 1.759", "P 1.513 1.814 0.680", "O -2.573 -0.390 0.459", "O -0.895 2.800 -1.453", "O -0.815 -2.155 0.571", "O -1.767 0.292 -1.709", "H 1.005 -1.094 -2.034", "H 2.385 -1.565 -0.441", "H 1.280 -3.247 0.479", "H 0.242 0.041 2.779", "H 2.571 -0.459 2.514", "H 2.684 1.480 -0.049", "H 2.183 2.550 1.692", "H -2.240 0.030 -0.611", "H -2.403 0.294 1.127", "H -0.162 2.674 -0.811", "H -1.840 -1.146 0.595", "H -0.473 3.178 -2.241", "H -0.853 -2.652 1.401", "H -1.433 1.235 -1.677", "H -0.955 -0.301 -1.701"], "intermediate 2": ["O 1.071 1.615 -0.158", "Si 1.189 0.871 1.416", "Si 0.674 -1.427 1.611", "P 0.948 -2.337 -0.470", "O -0.525 -0.803 -3.058", "O -0.920 1.377 -1.719", "O -0.499 1.481 1.668", "O -2.545 0.872 0.160", "H 1.890 1.492 -0.661", "H 1.639 1.557 2.679", "H 2.660 0.467 1.060", "H 1.602 -2.118 2.557", "H -0.711 -1.822 2.010", "H 1.027 -3.710 -0.117", "H 2.350 -2.131 -0.550", "H -1.356 -1.222 -3.334", "H -0.148 -1.408 -2.378", "H -0.086 1.494 -1.113", "H -0.781 0.531 -2.272", "H -0.740 1.406 2.603", "H -1.683 1.181 -1.049", "H -3.241 1.534 0.291", "H -1.815 1.098 0.823"], "saddle 4": ["O 1.579 2.246 0.080", "Si 0.567 1.469 -1.040", "Si -1.202 -0.292 -2.835", "P -1.060 -2.525 -2.128", "O -0.509 0.308 2.330", "O -0.442 -2.208 1.790", "O 1.829 1.267 2.619", "O -0.771 1.390 -0.023", "H 2.428 2.561 -0.265", "H 0.466 2.402 -2.178", "H 1.243 0.189 -1.334", "H -0.231 -0.431 -4.002", "H -2.489 -0.462 -3.638", "H -1.957 -2.416 -1.026", "H 0.101 -2.372 -1.313", "H 2.539 0.606 2.657", "H -0.487 -0.700 2.150", "H -0.534 -2.304 0.825", "H -1.191 -2.701 2.163", "H 0.453 0.620 2.553", "H 1.865 1.644 1.702", "H -1.498 0.962 -0.519", "H -0.698 0.745 1.433"]}, "run_times": ["search by a learned potential (OrbMol-v2) plus a model of solvation, 3 runs (11 to 23 atoms): 49 to 1,154 s each on 16 vCPUs (AMD EPYC).", "convergence of saddles, with the descents to their ends, by B3LYP-D4 in C-PCM water, in PySCF, 6 runs (23 atoms): 452 to 1,127 s each on 8 vCPUs (AMD EPYC).", "relaxation of the lowest candidates by B3LYP-D4 in C-PCM water, in PySCF, 5 runs (23 atoms): 51 to 409 s each on 8 vCPUs (AMD EPYC).", "vibrations by B3LYP-D4 in C-PCM water, in PySCF, 9 runs (23 atoms): 397 to 742 s each on 16 vCPUs (AMD EPYC, Intel Xeon).", "def2-TZVPD single points in PySCF, in four functionals in SMD water, and in ωB97M-V also in C-PCM and a vacuum, 16 runs (3 to 23 atoms): 18 to 586 s each on 4 vCPUs (AMD EPYC, Intel Xeon).", "relaxation of the lowest candidates by B3LYP-D4 in C-PCM water, in PySCF, 5 runs (3 to 12 atoms): 17 to 133 s each on 4 vCPUs (AMD EPYC).", "vibrations by B3LYP-D4 in C-PCM water, in PySCF, 5 runs (3 to 12 atoms): 7 to 235 s each on 4 vCPUs (AMD EPYC, Intel Xeon).", "search by a learned potential (OrbMol-v2) plus a model of solvation, 3 runs (3 to 7 atoms): 10 to 135 s each on 4 vCPUs (AMD EPYC)."]}